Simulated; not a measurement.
{"formula": "Ca3WO6", "space_group": "P2_1/c", "property": "relaxed structure and ground state", "method": {"name": "BLYP", "program": "dft", "in_general": "The crystal is relaxed with density functional theory in a plane-wave PAW code, using BLYP, a GGA functional, with spin. DFT starts from a learned potential's guess (PET-MAD or PET-OMat) where that lies near the starting structure, and from the starting structure too where the guess goes far. A few collinear magnetic orders are tried wherever a moment survives, and the relaxation keeps the starting symmetry unless such an order lowers it. All this is at 0 K, for perfectly ordered crystals, without zero-point energy, spin–orbit coupling, a Hubbard U or long-range dispersion forces."}, "structure": {"cell": {"a": 5.622, "b": 5.895, "c": 9.889, "beta": 124.44}, "sites": [["Ca", "2a", 0, 0, 0], ["Ca", "4e", 0.2265, 0.0548, 0.7417], ["W", "2d", 0.5, 0, 0.5], ["O", "4e", 0.1675, 0.1758, 0.4504], ["O", "4e", 0.2587, 0.7262, 0.4261], ["O", "4e", 0.3926, 0.0572, 0.2766]], "relaxed_in": "BLYP", "starting_structure": "a measured one from the Crystallography Open Database", "before_relaxation": {"space_group": "P2_1/c", "cell": {"a": 5.552, "b": 5.81, "c": 9.728, "beta": 124.61}, "sites": [["Ca", "2a", 0, 0, 0], ["Ca", "4e", 0.2294, 0.0569, 0.7442], ["W", "2d", 0.5, 0, 0.5], ["O", "4e", 0.1676, 0.1755, 0.4505], ["O", "4e", 0.2641, 0.7248, 0.4306], ["O", "4e", 0.387, 0.0526, 0.2746]]}}, "values": {"volume_Å3_per_atom": 13.52, "density_g_per_cm3": 4.92, "formation_energy_eV_per_atom": -2.985, "band_gap_eV": 3.11, "least_direct_gap_eV": 3.33, "magnetic_order": "none"}, "measured": ["Measured at an unlisted temperature: a = 5.552 Å, b = 5.810 Å, c = 9.728 Å and β = 124.61° (Day et al., Journal of Solid State Chemistry, 2011; COD 1563081). The relaxed volume is 4.7% larger. In the measured cell, the relaxed fractional coordinates put every atom within 0.04 Å of its measured place."], "notes_on_the_results": {"notes": ["Relaxed Ca₃WO₆: space group P2_1/c, 20 atoms in the primitive cell, 13.52 Å³ per atom, 4.92 g/cm³", "Neighbours: Ca1 has 6 O (2 at 2.30 and 4 at 2.37 Å) [CaO₆ octahedron, angles 84 to 96°]. Ca2 has 8 O at 2.34 to 3.07 Å [1 more O at 3.45 Å]. W has 6 O (2 at 1.94 and 4 at 1.96 Å) [WO₆ octahedron]. O1 has 1 W at 1.94 Å and 4 Ca (2 at 2.30 to 2.37 and 2 at 2.77 to 2.80 Å). O2 has 1 W at 1.96 Å and 4 Ca (3 at 2.37 to 2.60 and 1 at 3.07 Å). O3 has 1 W at 1.96 Å and 3 Ca (1 at 2.34, 1 at 2.37 and 1 at 2.42 Å). The shortest Ca–Ca distance is 3.28 Å and Ca–W 3.37 Å.", "Formation energy: −2.985 eV per atom, from fcc Ca (space group Fm-3m), bcc W (space group Im-3m) and O₂ molecules.", "Magnetism: no moments survive from a start with parallel spins.", "Band gap (BLYP): 3.11 eV, indirect, from the zone-boundary point k = (0.5, 0, 0) to Γ. The least direct gap is 3.33 eV, at Γ. Here k is in the reciprocal axes of the conventional cell."]}, "run_times": {"this_calculation": ["BLYP single point, 2 runs (20 atoms): 14 s (36 k-points, spin-polarised) and 21 s (150 k-points) on 4 vCPUs (AMD EPYC).", "BLYP relaxation (20 atoms, 36 k-points, 6 steps): 15 s on 4 vCPUs (AMD EPYC).", "BLYP single point with band energies (20 atoms, 36 k-points, bands at 97 k-points): 28 s on 16 vCPUs (Intel Xeon).", "BLYP single point with band energies (20 atoms, 36 k-points, bands at 51 k-points): 15 s on 4 vCPUs (AMD EPYC).", "Together these used 12 vCPU-minutes."]}}